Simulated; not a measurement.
{"material": "amorphous SiO₂/largely crystalline HfO₂ with an oxide layer of Ga", "family": "dipole layers between amorphous silica and largely crystalline hafnia", "design": {"dopant": "Ga", "codopant": null, "share": 50}, "added_cations_1e14_per_cm2": {"Ga": 7.26}, "method": "Learned potentials made this structure. NEP89 quenched the two films, and PET-MAD relaxed them, and then, with every mass set to 25 u, melted the middle of the stack at 5000 K, held it at 3200 K for 4.5 ps, cooled it to 1400 K in 9 ps and then to 100 K, and relaxed it. r²SCAN at 500 eV (PAW, Γ point, dipole correction) then relaxed it for up to 12 steps, towards 0.12 eV/Å. Atoms tagged 0 stayed where the potentials put them, and those tagged 2 moved as one body. The undoped stacks' and crystalline oxides' values were calculated beforehand in the DFT code, with the same PAW files. A threshold shift is the vacuum step of a blank, which is the same stack with a layer of HfO₂, less this stack's.", "check_against_measurements": "This method missed its check: for six elements, differences between mean shifts were 0.32 V off, where 0.25 was allowed and predicting no change gives 0.44. That supports a large change's direction, and not its size. The other quantities are unchecked. No measured shift was compared for Ga.", "limits": "There is no silicon channel, gate metal or fixed charge, and the layer was put at the interface by hand. The potentials have no explicit long-range electrostatics. PET-MAD's energies favour large dipoles more than r²SCAN's do, so it probably exaggerates differences between layers. The slab's free faces can set its gap. The melt's height is fixed by an assumed volume for each oxide, which the added thickness mostly repeats.", "note": "This is one small glass. Its step scatters from glass to glass by 0.6 to 1.2 V, depending on the layer, so only the mean of many is a prediction. A state's shares are as the DFT code divides it among the atoms, and another division would give other shares.", "zero_of_the_shifts": "The blank only adds HfO₂ to HfO₂, which should shift nothing, yet its vacuum step lies 0.26 ± 0.05 V from that of the stack with no layer, for an unknown cause. So the zero of these shifts is unsure by about that much, and those from the blank were mostly more negative than the measured ones.", "threshold_shift_of_all_cells_V": {"mean": 0.137, "standard_error": 0.067, "cells": 128, "mean_from_the_stack_with_no_layer": 0.402}, "r2SCAN": {"vacuum_step_hafnia_less_silica_eV": -0.812, "slab_gap_eV": 3.54, "highest_filled_state_shares": {"O": 0.94, "Si": 0.0, "Hf": 0.06, "Ga": 0.0}, "lowest_empty_state_shares": {"O": 0.57, "Si": 0.04, "Hf": 0.12, "Ga": 0.26}, "threshold_shift_V": -0.455, "largest_force_left_eV_per_angstrom": 0.118, "dopants": {"Ga": {"effective_coordination_number": 3.93, "oxygen_bond_angstrom": 1.862, "share_of_its_oxygens_on_Si": 0.39, "share_of_its_oxygens_on_Hf": 0.61}}, "Si_O_Si_bridges": 43, "oxygens_on_one_Si": 10, "O_O_bonds": 0}, "structure_from_the_learned_potentials": {"cell_angstrom": [10.5, 10.5, 29.0], "elements": "O O Si O O O O O O Si Si O Si Si Si O O O Si O O O Si O O O Si Si O O Si O O O Si O Si O O Si O O O O O Si O Si O Si Si O O Si Si Si O O O O O Si O O O O Si Si O O O O Hf O O Hf Hf O O Hf O O O Hf O O O O O O O O O Hf O O O Hf Hf O O Hf O Hf O O Hf O Hf O Hf O O O Hf O Hf Hf O O O O O Hf Hf O Hf Hf Hf Hf O O O O O O Hf O O O O Hf O O Ga O Ga O O O Ga Ga O O O Ga Ga O Ga O O O Ga O", "tags": "01111011100000101111101111100001011011100010001001100011011011101101010121122121111122211211222211222111122221212111122222112112111111221122222211111111111111111111", "positions_angstrom": [[4.499, 5.243, 8.289], [2.06, 2.736, 9.895], [4.277, 3.835, 12.229], [7.362, 4.016, 14.028], [1.828, 6.595, 12.376], [5.368, 9.921, 8.119], [7.904, 1.658, 14.605], [9.524, 8.758, 12.26], [10.473, 6.122, 10.517], [0.792, 3.009, 8.94], [7.914, 2.068, 6.665], [8.447, 5.785, 8.799], [2.76, 0.124, 5.925], [0.438, 2.083, 6.155], [10.003, 9.144, 10.792], [2.792, 8.955, 5.512], [0.58, 2.035, 12.031], [9.199, 8.25, 9.678], [9.738, 1.822, 11.135], [1.034, 8.509, 10.607], [3.526, 9.465, 9.933], [0.823, 3.657, 5.77], [6.442, 7.4, 11.183], [6.238, 0.892, 10.166], [6.785, 8.918, 10.734], [7.288, 0.009, 12.733], [2.047, 2.218, 11.416], [3.788, 9.513, 8.313], [1.086, 4.467, 8.221], [6.609, 2.054, 5.66], [2.963, 7.455, 6.342], [5.285, 6.89, 10.159], [4.731, 3.863, 6.035], [4.901, 10.115, 12.084], [4.167, 5.792, 9.772], [4.02, 1.155, 5.507], [1.382, 6.902, 10.819], [9.769, 0.26, 10.606], [7.81, 6.52, 11.117], [8.201, 5.135, 7.342], [9.337, 1.757, 5.912], [6.716, 5.608, 6.773], [8.864, 9.831, 14.912], [8.079, 3.522, 7.37], [2.84, 0.066, 7.544], [6.01, 0.874, 8.535], [5.351, 2.684, 12.554], [5.057, 2.26, 6.193], [9.622, 5.495, 6.572], [7.453, 0.11, 14.346], [6.338, 10.312, 11.417], [3.342, 8.028, 7.82], [1.396, 0.926, 5.465], [5.08, 5.308, 6.76], [3.437, 9.889, 11.499], [8.551, 2.882, 13.689], [7.493, 1.018, 7.856], [2.742, 0.818, 11.524], [4.389, 4.556, 10.81], [1.676, 6.366, 6.359], [2.64, 6.359, 9.946], [2.227, 7.699, 13.506], [9.94, 2.806, 9.84], [4.261, 6.503, 5.962], [5.907, 7.394, 12.686], [8.562, 2.361, 12.111], [0.707, 5.04, 6.709], [9.0, 6.66, 10.02], [0.707, 1.94, 7.737], [2.682, 3.364, 12.385], [5.08, 1.998, 7.806], [6.146, 10.141, 15.168], [9.034, 4.756, 21.996], [5.47, 10.368, 19.915], [9.02, 10.166, 19.701], [3.783, 2.169, 23.102], [7.283, 2.17, 23.104], [4.078, 0.466, 17.415], [5.532, 6.118, 23.477], [0.049, 1.098, 19.126], [1.666, 8.132, 19.446], [4.182, 8.491, 17.15], [10.007, 3.352, 14.144], [8.522, 8.64, 18.213], [0.279, 8.892, 21.72], [9.035, 3.313, 23.526], [3.782, 8.891, 21.717], [1.917, 5.091, 19.804], [9.66, 7.801, 16.907], [3.786, 6.17, 21.518], [3.546, 2.261, 14.522], [9.099, 6.669, 14.478], [7.277, 8.89, 21.719], [9.027, 10.004, 22.003], [7.28, 6.171, 21.518], [9.028, 0.87, 23.476], [2.093, 2.543, 16.632], [0.496, 6.526, 19.551], [5.53, 10.008, 22.006], [7.287, 3.641, 21.71], [2.032, 3.311, 23.52], [9.262, 3.74, 18.07], [0.634, 2.947, 18.766], [0.112, 6.293, 15.965], [9.133, 4.906, 19.836], [0.283, 6.172, 21.517], [5.535, 4.758, 21.995], [5.531, 0.873, 23.482], [0.279, 7.415, 23.106], [0.273, 5.375, 17.874], [3.781, 7.416, 23.106], [0.837, 1.052, 14.814], [9.027, 8.559, 23.531], [7.308, 4.489, 18.021], [5.33, 4.052, 18.12], [6.945, 7.475, 18.216], [7.41, 6.016, 19.447], [0.281, 2.168, 23.1], [2.03, 6.116, 23.473], [3.785, 3.64, 21.708], [2.031, 0.869, 23.473], [0.279, 0.921, 21.517], [6.12, 6.195, 15.47], [7.269, 0.927, 19.419], [7.277, 7.415, 23.107], [5.85, 2.249, 18.985], [1.5, 2.9, 14.649], [2.03, 10.003, 22.001], [2.197, 9.164, 17.934], [2.038, 4.207, 17.868], [5.618, 5.074, 19.842], [8.774, 2.25, 19.526], [9.08, 4.855, 16.266], [0.468, 10.189, 17.504], [3.788, 0.921, 21.519], [2.03, 8.559, 23.529], [4.013, 1.22, 19.458], [7.114, 10.176, 17.771], [7.278, 0.921, 21.52], [0.283, 3.641, 21.706], [5.528, 8.562, 23.535], [2.034, 4.755, 21.995], [9.031, 6.118, 23.475], [5.533, 3.315, 23.521], [5.542, 9.746, 16.873], [3.561, 3.054, 18.711], [9.611, 8.349, 13.969], [3.466, 7.179, 14.524], [5.38, 2.998, 16.227], [3.824, 5.291, 17.309], [5.46, 3.184, 14.366], [5.157, 6.462, 13.971], [1.492, 4.774, 15.66], [4.515, 4.782, 13.561], [9.106, 7.416, 19.656], [3.553, 6.881, 16.454], [7.775, 5.505, 15.151], [2.137, 0.301, 19.464], [10.111, 0.574, 15.994], [1.823, 7.416, 16.881], [0.909, 7.924, 14.446], [9.419, 1.719, 17.24], [3.797, 1.914, 16.281], [2.747, 8.959, 12.647]]}, "structure_after_r2SCAN": {"cell_angstrom": [10.5, 10.5, 29.0], "elements": "O O Si O O O O O O Si Si O Si Si Si O O O Si O O O Si O O O Si Si O O Si O O O Si O Si O O Si O O O O O Si O Si O Si Si O O Si Si Si O O O O O Si O O O O Si Si O O O O Hf O O Hf Hf O O Hf O O O Hf O O O O O O O O O Hf O O O Hf Hf O O Hf O Hf O O Hf O Hf O Hf O O O Hf O Hf Hf O O O O O Hf Hf O Hf Hf Hf Hf O O O O O O Hf O O O O Hf O O Ga O Ga O O O Ga Ga O O O Ga Ga O Ga O O O Ga O", "tags": "01111011100000101111101111100001011011100010001001100011011011101101010121122121111122211211222211222111122221212111122222112112111111221122222211111111111111111111", "positions_angstrom": [[4.499, 5.243, 8.289], [2.076, 2.738, 9.862], [4.266, 3.938, 12.198], [7.367, 4.136, 13.915], [1.835, 6.694, 12.322], [5.368, 9.921, 8.119], [7.883, 1.796, 14.532], [9.522, 8.822, 12.182], [10.467, 6.183, 10.495], [0.792, 3.009, 8.94], [7.914, 2.068, 6.665], [8.447, 5.785, 8.799], [2.76, 0.124, 5.925], [0.438, 2.083, 6.155], [9.993, 9.2, 10.714], [2.792, 8.955, 5.512], [0.595, 2.038, 11.985], [9.19, 8.286, 9.611], [9.74, 1.863, 11.1], [1.026, 8.573, 10.528], [3.526, 9.52, 9.93], [0.823, 3.657, 5.77], [6.42, 7.475, 11.096], [6.226, 0.952, 10.154], [6.803, 8.992, 10.68], [7.341, 0.094, 12.672], [2.062, 2.274, 11.395], [3.788, 9.513, 8.313], [1.086, 4.467, 8.221], [6.609, 2.054, 5.66], [2.963, 7.455, 6.342], [5.292, 6.995, 10.024], [4.731, 3.863, 6.035], [4.943, 10.152, 12.086], [4.164, 5.88, 9.729], [4.02, 1.155, 5.507], [1.375, 6.975, 10.767], [9.756, 0.317, 10.533], [7.788, 6.593, 11.077], [8.201, 5.135, 7.342], [9.337, 1.757, 5.912], [6.716, 5.608, 6.773], [8.887, 9.991, 14.839], [8.079, 3.522, 7.37], [2.84, 0.066, 7.544], [6.01, 0.874, 8.535], [5.353, 2.791, 12.484], [5.057, 2.26, 6.193], [9.622, 5.495, 6.572], [7.466, 0.239, 14.283], [6.362, 10.371, 11.39], [3.342, 8.028, 7.82], [1.396, 0.926, 5.465], [5.08, 5.308, 6.76], [3.48, 9.977, 11.485], [8.556, 3.001, 13.608], [7.493, 1.018, 7.856], [2.844, 0.929, 11.535], [4.396, 4.691, 10.804], [1.676, 6.366, 6.359], [2.633, 6.429, 9.897], [2.225, 7.807, 13.442], [9.941, 2.862, 9.825], [4.261, 6.503, 5.962], [5.797, 7.465, 12.558], [8.567, 2.433, 12.052], [0.707, 5.04, 6.709], [8.991, 6.705, 9.99], [0.707, 1.94, 7.737], [2.657, 3.476, 12.325], [5.08, 1.998, 7.806], [6.163, 10.248, 15.084], [9.041, 5.039, 21.849], [5.488, 10.609, 19.772], [9.022, 10.421, 19.565], [3.79, 2.452, 22.955], [7.29, 2.453, 22.957], [4.1, 0.646, 17.324], [5.539, 6.401, 23.33], [0.06, 1.325, 19.011], [1.643, 8.358, 19.346], [4.174, 8.677, 17.053], [10.018, 3.465, 14.038], [8.562, 8.895, 18.05], [0.286, 9.175, 21.573], [9.042, 3.597, 23.379], [3.789, 9.174, 21.57], [1.924, 5.344, 19.658], [9.642, 7.957, 16.752], [3.794, 6.453, 21.371], [3.572, 2.394, 14.437], [9.114, 6.794, 14.332], [7.284, 9.173, 21.572], [9.034, 10.287, 21.856], [7.288, 6.455, 21.371], [9.035, 1.153, 23.329], [2.097, 2.705, 16.542], [0.477, 6.744, 19.391], [5.537, 10.291, 21.86], [7.294, 3.924, 21.563], [2.039, 3.594, 23.373], [9.269, 3.962, 17.957], [0.645, 3.171, 18.666], [0.115, 6.442, 15.833], [9.142, 5.186, 19.693], [0.29, 6.455, 21.37], [5.542, 5.041, 21.848], [5.538, 1.156, 23.336], [0.286, 7.698, 22.96], [0.273, 5.561, 17.734], [3.788, 7.699, 22.959], [0.874, 1.185, 14.719], [9.034, 8.843, 23.384], [7.322, 4.757, 17.89], [5.357, 4.282, 18.002], [6.958, 7.766, 18.068], [7.409, 6.295, 19.296], [0.288, 2.451, 22.953], [2.038, 6.399, 23.326], [3.792, 3.923, 21.561], [2.038, 1.152, 23.326], [0.286, 1.204, 21.37], [6.156, 6.336, 15.363], [7.275, 1.173, 19.281], [7.284, 7.698, 22.96], [5.857, 2.502, 18.89], [1.524, 3.041, 14.56], [2.038, 10.286, 21.854], [2.202, 9.366, 17.844], [2.046, 4.404, 17.76], [5.624, 5.348, 19.689], [8.78, 2.498, 19.391], [9.096, 4.99, 16.119], [0.451, 10.353, 17.414], [3.796, 1.204, 21.372], [2.038, 8.842, 23.382], [4.025, 1.453, 19.328], [7.132, 10.431, 17.631], [7.285, 1.204, 21.373], [0.29, 3.924, 21.559], [5.535, 8.846, 23.388], [2.042, 5.038, 21.848], [9.038, 6.401, 23.328], [5.54, 3.599, 23.374], [5.553, 9.908, 16.801], [3.571, 3.276, 18.59], [9.609, 8.497, 13.908], [3.456, 7.294, 14.454], [5.401, 3.156, 16.141], [3.832, 5.478, 17.177], [5.492, 3.294, 14.289], [5.135, 6.56, 13.905], [1.505, 4.933, 15.529], [4.504, 4.872, 13.534], [9.112, 7.69, 19.503], [3.529, 7.077, 16.379], [7.795, 5.644, 15.011], [2.144, 0.509, 19.352], [10.134, 0.752, 15.898], [1.806, 7.598, 16.81], [0.91, 8.066, 14.364], [9.464, 1.933, 17.118], [3.808, 2.09, 16.197], [2.73, 9.073, 12.6]]}, "run_times": ["melt and quench of 2 cells with the learned potential PET-MAD, 64 runs (164 atoms): 2,658 to 6,344 s each on 4 vCPUs (AMD EPYC, Intel Xeon).", "r²SCAN relaxation, 128 runs (164 atoms): 89 to 1,094 s each on 16 vCPUs (AMD EPYC, Intel Xeon).", "HSE06 single point, 4 runs (164 atoms): 358 to 728 s each on 16 vCPUs (AMD EPYC, Intel Xeon)."]}